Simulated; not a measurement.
{"material": "amorphous Si₈₁Zr₁₉ oxynitride with 65% N", "nominal_atomic_percent": {"N": 39.1, "O": 21.05, "Si": 32.28, "Zr": 7.57}, "how_its_cells_were_made": "The learned potential PET-MAD-S 1.6 cooled 6 melts of about 101 atoms (starting temperature 3700 to 4100 K) at 81 to 89 K/ps, with its pressure corrected to DFT's, to 45% of their starting temperature, and then to 300 K in a few ps. VASP, in r²SCAN+rVV10 without spin, then relaxed each glass's atoms and volume at 0 K. Springs kept the hot anions from pairing. So fast a quench leaves more disorder than a real glass has, and the composition may really crystallise or unmix.", "cell": "Number 1 of 6. One cell's values scatter about the glass's.", "atoms_in_the_cell": {"N": 40, "O": 22, "Si": 33, "Zr": 8}, "structure": {"method": "A learned potential's quench, last relaxed in r²SCAN+rVV10 by our DFT code.", "cubic_cell_side_angstrom": 10.828, "positions_angstrom": {"N": [[7.34, 6.39, 0.55], [6.36, 4.31, 2.2], [5.6, 5.26, 7.27], [4.5, 9.97, 8.84], [7.64, 6.89, 8.33], [2.33, 1.86, 5.54], [8.24, 9.58, 9.94], [4.83, 2.59, 4.08], [6.14, 0.65, 10.56], [6.57, 4.73, 9.81], [0.6, 7.16, 9.57], [7.29, 6.97, 3.5], [7.64, 4.39, 4.55], [4.48, 2.52, 1.06], [9.56, 2.99, 8.84], [2.1, 8.51, 7.97], [8.42, 3.52, 0.79], [9.99, 4.28, 3.43], [3.45, 8.07, 0.04], [6.14, 7.95, 6.11], [1.99, 3.85, 2.53], [1.78, 8.83, 2.12], [3.38, 6.41, 2.56], [9.89, 8.62, 7.71], [3.35, 6.62, 5.71], [0.03, 0.14, 5.28], [3.53, 9.37, 6.19], [6.98, 2.56, 7.91], [10.57, 4.72, 10.24], [0.09, 10.19, 9.45], [10.01, 5.56, 7.42], [3.51, 3.81, 6.24], [3.46, 4.84, 0.12], [8.57, 1.32, 3.84], [10.04, 7.34, 1.18], [1.06, 3.44, 7.78], [9.4, 2.6, 6.17], [10.56, 1.72, 0.01], [5.29, 7.25, 9.06], [1.6, 6.29, 0.91]], "O": [[2.21, 0.27, 3.34], [4.73, 1.39, 6.67], [2.58, 2.33, 10.03], [5.16, 5.58, 4.34], [6.22, 1.42, 2.28], [10.32, 10.04, 1.42], [10.1, 8.5, 3.42], [8.74, 7.05, 5.84], [2.26, 0.43, 7.98], [8.83, 0.5, 7.84], [1.75, 0.17, 0.62], [4.52, 8.26, 3.97], [5.95, 8.87, 0.2], [1.08, 8.08, 5.48], [4.12, 10.63, 1.62], [5.71, 10.39, 4.86], [4.76, 3.05, 9.09], [2.97, 5.6, 8.01], [8.1, 9.27, 4.75], [0.94, 4.22, 5.2], [0.33, 2.08, 3.9], [7.51, 9.89, 1.74]], "Si": [[3.92, 5.32, 6.74], [2.68, 7.55, 1.47], [4.95, 9.06, 5.34], [7.47, 7.77, 5.0], [5.14, 0.96, 1.03], [0.76, 3.75, 3.57], [9.28, 10.02, 8.77], [1.41, 0.92, 4.55], [2.51, 10.4, 1.91], [3.15, 9.92, 7.8], [7.16, 4.63, 0.6], [6.1, 6.93, 7.51], [6.75, 6.46, 9.77], [6.6, 5.36, 3.66], [9.71, 3.17, 10.57], [8.63, 2.17, 7.66], [6.08, 3.95, 8.4], [7.04, 10.09, 0.07], [2.61, 5.07, 1.64], [5.25, 2.92, 2.57], [9.14, 6.99, 7.55], [0.08, 6.31, 0.1], [4.02, 6.7, 4.09], [2.47, 7.99, 6.31], [10.59, 4.37, 8.48], [1.87, 3.37, 6.3], [4.04, 2.35, 5.5], [0.15, 0.13, 0.25], [0.06, 8.61, 2.02], [3.78, 3.27, 10.52], [4.75, 8.66, 9.95], [0.56, 8.6, 8.75], [9.82, 1.51, 4.94]], "Zr": [[7.12, 10.83, 3.56], [8.1, 7.82, 1.72], [9.44, 4.66, 5.43], [2.7, 6.47, 9.72], [1.09, 1.71, 8.97], [8.35, 3.22, 2.9], [10.22, 9.04, 5.35], [5.44, 1.12, 8.47]]}}, "density": {"method": "The volume that VASP's r²SCAN+rVV10 gave after the learned potential's quench.", "known_error": "It was 4% from the measured density (root mean square) in 45 oxide glasses and dense films.", "g_per_cm3": 3.36}, "thermal_conductivity": {"method": "Calculated by the harmonic theory of Allen and Feldman, in r²SCAN+rVV10 without spin, by our plane-wave PAW DFT code. That relaxed the cell's atoms again at its volume, to 0.003 eV/Å, and found its force constants by perturbation theory, at 500 eV and Γ. They were interpolated to 4×4×4 wavevectors, with the long-ranged forces of the Born charges. A mode's diffusivity sums its couplings to the others by the heat flux, and we gave that sum's delta function a Gaussian's standard deviation of 1.6 meV, which is four spacings of the lower half of the modes. The modes have Bose–Einstein statistics, and the structure is frozen at every temperature. Anharmonicity, the long free paths of sound waves, any electrons' heat and a film's interfaces are left out.", "known_error": "It usually reads low, and it failed its check on films. For about 55 bulk oxide glasses at room temperature, it gave a median 0.8 of the measured value, and 0.65 to 1.1 for eight in ten. About a quarter of those were measured as diffusivities, which we multiplied by our own heat capacities. For 19 oxide and nitride films the median was 0.8 too, but that range was 0.5 to 1.6, and it predicted the changes between one laboratory's films no better than assuming none. In–Zn and In–Ga–Zn oxides read 0.45 to 0.75, and no oxide of Hf or Zr could be checked. Other temperatures are nearly unchecked, and the cold values can be much lower still, as Si₃N₄'s was at 100 K.", "at_300_k_w_per_m_k": 0.981, "along_x_y_and_z_at_300_k_w_per_m_k": [0.932, 1.01, 1.0], "by_temperature_w_per_m_k": {"100 K": 0.415, "150 K": 0.62, "200 K": 0.775, "250 K": 0.892, "300 K": 0.981, "400 K": 1.1, "500 K": 1.18, "600 K": 1.22}}, "dielectric_response": {"method": "Perturbation theory in r²SCAN+rVV10 by our DFT code, on a shifted 2×2×2 mesh, with the ions' part from the harmonic modes at Γ. One soft mode can dominate that part in a cell.", "known_error": "These weren't themselves checked against measurements. In 356 oxide cells both constants were a median 2% above those of a method in VASP, whose static constant erred by about 25% against measured oxides. That one was 1.6 to 1.8 times too high for five of nine films with much La or Zr, and only 0.4 to 0.6 of the four highest measured constants, those of Nb₂O₅, SrTa₂O₆, LaLuO₃ and a bismuth borate.", "electronic_dielectric_constant": 3.97, "static_dielectric_constant": 9.44, "mean_born_charges_e": {"N": -2.47, "O": -2.18, "Si": 3.36, "Zr": 4.49}}, "run_times": ["r²SCAN+rVV10 relaxation, perturbation theory with a field and Allen–Feldman sums in our DFT code (103 atoms): 465 s on 16 vCPUs (AMD EPYC)."]}